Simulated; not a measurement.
{"formula": "Cr3TeI7", "space_group": "P3m1", "property": "Bader charges", "method": {"name": "r²SCAN+U+rVV10 (U = 1 eV on Cr), with Bader's analysis of the density", "program": "our DFT code", "known_error": "In our tests on over 100 crystals, our DFT code's and VASP's mean charges of an element differed by 0.01 e in the median, and by about 0.3 e at most, in perchlorates, where our DFT code's match a calculation with all the electrons."}, "notes": ["A Bader charge is not an oxidation state: in a salt it's usually smaller, and in an alloy it also counts how the atoms share the space.", "Our own script averages the atoms' charges, and gives any maximum of the density on a bond between two like atoms of a non-metal or metalloid to those atoms.", "The values leave out spin–orbit coupling.", "The remaining notes are on the crystal's structure and ground state.", "In our tests on five chlorides and bromides, the gap in r²SCAN with a U was up to 1.5 eV too narrow.", "With spin–orbit coupling a gap in r²SCAN+U+rVV10 is usually too narrow, so it needn't be nearer the real one than the gap without.", "r²SCAN+U+rVV10 can choose the wrong magnetic order, or give one to a crystal that really has none."], "structure": {"cell": {"a": 7.957, "c": 6.552}, "sites": [["Cr", "3d", 0.165, 0.835, 0], ["Te", "1a", 0, 0, 0.2286], ["I", "1b", "1/3", "2/3", 0.7512], ["I", "3d", 0.4967, 0.5033, 0.2355], ["I", "3d", 0.8376, 0.1624, 0.7608]], "relaxed_in": "r²SCAN+U+rVV10 (U = 1 eV on Cr)", "starting_structure": "a calculated one, made by putting other elements into a structure from the Materials Project or the Crystallography Open Database and relaxing it with the learned potential PET-OMat"}, "values": {"mean_charges_e": {"Cr": 1.18, "Te": -0.43, "I": -0.44}, "mean_basin_volumes_Å3": {"Cr": 12.0, "Te": 37.8, "I": 40.8}}, "ground_state": {"method": "r²SCAN+U+rVV10", "program": "our DFT code", "energy_above_hull_meV_per_atom": 14, "magnetic_order": "ferromagnetic"}, "run_times": {"this_property": ["Our DFT code, r²SCAN+U+rVV10 single point with Bader charges (11 atoms, 144 k-points, spin-polarised): 25 s on 16 vCPUs (AMD EPYC)."]}}